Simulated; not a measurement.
{"formula": "Ba3Sc2F12", "space_group": "P4/mbm", "property": "orbital make-up of the electronic states", "method": {"name": "r²SCAN, with Löwdin's projections of the states", "program": "our DFT code", "known_error": "In our tests on 61 crystals, our DFT code and VASP agreed within 0.05 eV on a centre and 1 point on a share nine times in ten, but another choice of orbitals often changes a share by 10 to 60% of itself, and typically moves a centre by 0.1 eV, or by 0.3 for an early metal's d and 0.7 for a metal's p."}, "notes": ["Our DFT code projects the states on free atoms' orbitals, made orthogonal by Löwdin's method, and our own script averages over energy, so counts and shares are approximate.", "A shell's centre is the mean energy of the middle 80% of its filled states, over all its element's atoms, and its marks are the means around their 10% and 90% points. Its count includes its share of the bonds, so a formally empty shell has one too.", "What a shell has below the lowest energy that is counted, as in the 2s bands of N, O and F, is left out, so its count can be short.", "Energies are from the valence-band top, and states are counted down to −12 eV, or −17 for Ba 5p. A shell may have gaps between its marks, so its centre is a mean and needn't be a level. Weight in a distant band can pull a mark far out, and the centre too.", "The shares of the highest filled and the lowest empty state are means over any states that are degenerate with them. Those within 0.3 eV can differ, since a flatter band nearby can outweigh that state.", "The rest of the states lies in shells that aren't named, such as most elements' outer s, or in no orbital, as between the atoms. Most metals' empty p shells aren't projected on, so their neighbours' counts and shares take in part of that weight.", "The empty d shell of Ba is projected on for the shares, and not for the counts.", "The d shells of Ba and Sc are wide enough to take in part of the neighbours' states, so their weight in the filled states can be too high.", "These states are calculated without spin–orbit coupling, which would split Ba 5p.", "The remaining notes are on the crystal's structure and ground state.", "The gap of a halide in r²SCAN is typically 25 to 35% too narrow, by our tests."], "structure": {"cell": {"a": 9.49, "c": 5.575}, "sites": [["Ba", "2a", 0, 0, 0], ["Ba", "4h", 0.1792, 0.6792, 0.5], ["Sc", "4g", 0.3681, 0.8681, 0], ["F", "4f", 0, 0.5, 0.2177], ["F", "4g", 0.2124, 0.7124, 0], ["F", "16l", 0.0567, 0.2298, 0.2527]], "relaxed_in": "r²SCAN", "starting_structure": "a calculated one from the Materials Cloud three-dimensional crystals database, as copied in the data set Massive Atomic Diversity"}, "values": {"filled_shells": {"Ba 5p": {"electrons_per_atom": 5.9, "centre_eV": -8.52, "lower_mark_eV": -8.7, "upper_mark_eV": -7.2}, "Sc 3d": {"electrons_per_atom": 1.0, "centre_eV": -2.3, "lower_mark_eV": -3.0, "upper_mark_eV": -1.3}, "F 2p": {"electrons_per_atom": 5.7, "centre_eV": -1.53, "lower_mark_eV": -2.8, "upper_mark_eV": -0.4}}, "shares_within_0.3_eV_of_the_valence_band_top_percent": {"F 2p": 98, "Ba 5d": 1, "the rest": 1}, "shares_within_0.3_eV_of_the_conduction_band_bottom_percent": {"Sc 3d": 89, "F 2p": 8, "Ba 5d": 1, "the rest": 2}, "shares_of_the_highest_filled_state_percent": {"F 2p": 99, "the rest": 1}, "shares_of_the_lowest_empty_state_percent": {"Sc 3d": 85, "F 2p": 7, "Ba 5d": 5, "the rest": 3}}, "ground_state": {"method": "r²SCAN", "program": "our DFT code", "energy_above_hull_meV_per_atom": 0, "magnetic_order": "none"}, "notes_on_the_results": {"notes": ["The highest energy at which Ba 5p holds most of the states is −8.30 eV, and the next band begins 5.10 eV above that."]}, "run_times": {"this_property": ["Our DFT code, r²SCAN single point with density of states, 2 runs (34 atoms, 45 k-points, 360-point k-mesh for the density of states): 47 to 48 s each on 16 vCPUs (AMD EPYC).", "Of these, the runs added for the analysis of the shells (methods run: r²SCAN) used 13 vCPU-minutes.", "Of these, the runs added for the analysis of the band edges (methods run: r²SCAN) used 13 vCPU-minutes.", "A calculation may also rest on runs that weren't added for it."]}}